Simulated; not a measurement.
{"formula": "PbVO2(SeO3)F", "space_group": "Pbca", "property": "the paramagnet's gap, local moments and mass enhancement, from its d electrons' repulsion", "method": {"name": "DFT+DMFT, starting from the crystal as relaxed in r²SCAN", "program": "w2dynamics 1.1.5; Quantum ESPRESSO 7.5; TRIQS 4.0.2", "settings": {"double_counting": "following", "kelvin": 600, "anion_u": true}, "run_in": "r²SCAN+DMFT at 600 K", "by_quantity": ["band gap: r²SCAN+DMFT at 600 K, paramagnetic"], "in_general": "Dynamical mean-field theory solves open d shells' density–density repulsion by quantum Monte Carlo, without magnetic order, spin–orbit coupling or correlations between atoms. It starts from DFT, with a fixed U lowering anions' p levels. U is from linear response (±0.5 eV), and J 70% of the atom's. Gaps are mostly within 1 eV of measurement (Fe₂O₃'s is nearly doubled), γ within about threefold. Some Mott insulators stay metallic. Its bands are r²SCAN's, or PBEsol's if that loop fails, lets a d count run away or loses a high spin. In our tests its gaps on r²SCAN's and PBEsol's bands differed by up to about 0.8 eV, either way. On r²SCAN's its γ was lower in 9 of 10 metals, typically by 15%, and so further below measurement in 8. On r²SCAN's bands over a third of the high-spin oxides of Mn, Fe and Co didn't settle, and so got no values. On PBEsol's, the fluoride MnF₂'s gap is 2 to 4 eV too narrow. Quantum ESPRESSO gives the bands and U. TRIQS gives the orbitals and lattice sums, and w2dynamics the Monte Carlo, which TRIQS repeats. Our own scripts run the loop, fit the self-energy, and derive gaps, masses and γ.", "caveats": ["A broad band may give none, though it holds many states. The gap is found from a self-energy that is continued from imaginary frequencies, so gaps that differ by under about 0.4 eV may differ only by noise.", "Hund's coupling, the double counting and the use of a U on anions were chosen here to suit measured gaps, masses and heat capacities, perhaps including this crystal's."]}, "values": {"paramagnet's_state_by_DMFT_(insulator_semimetal_bad_metal_damped_metal_or_Fermi_liquid)": "insulator", "paramagnet's_gap_by_DMFT_in_eV": 3.2, "magnetic_ions'_share_of_the_states_at_the_poorer_edge_of_the_gap_by_DMFT_taken_as_0_if_there_is_no_gap_or_a_wide_band_sets_it_in_%": 0, "mass_enhancement_by_DMFT": null, "electronic_heat_capacity_coefficient_γ_by_DMFT_per_formula_unit_in_mJ/(mol_K²)": null, "paramagnet's_largest_lasting_local_moment_along_one_axis_by_DMFT_in_μB": 0.0, "largest_instantaneous_local_moment_along_one_axis_by_DMFT_in_μB": 1.46}, "structure": {"cell": {"a": 8.159, "b": 12.974, "c": 9.848}, "sites": [["Pb", "8c", 0.1463, 0.1744, 0.2387], ["V", "8c", 0.0821, 0.5969, 0.9492], ["Se", "8c", 0.1733, 0.5884, 0.5517], ["O", "8c", 0.0463, 0.016, 0.3732], ["O", "8c", 0.1323, 0.6074, 0.3873], ["O", "8c", 0.139, 0.1515, 0.5669], ["O", "8c", 0.1766, 0.6676, 0.8386], ["O", "8c", 0.2313, 0.0409, 0.055], ["F", "8c", 0.0974, 0.7011, 0.0999]], "relaxed_in": "r²SCAN", "starting_structure": "a measured one from the Crystallography Open Database"}, "notes_on_the_results": {"notes": ["DFT+DMFT of the paramagnet at 600 K, by w2dynamics and TRIQS on Quantum ESPRESSO's r²SCAN bands without spin (with a GGA's pseudopotentials). A fixed U, from linear response in other compounds, acts on the p shells: 12 eV on F, 8 eV on O and 3 eV on Se. The d shells have U from linear response in PBEsol and J at 70% of the free atom's: 5.7 and 0.64 eV for V.", "The paramagnet is an insulator, with a gap of 3.2 eV, where the bands have a gap of 3.3 eV. In their nearest 0.5 eV, the main bodies of states are 4% V d on the filled side and 74% V d on the empty one.", "V's d shell holds 2.52 electrons with its share of the bonds (2.74 in the bands), and that number fluctuates by ±1.00. Electrons in each orbital, lowest level first: 0.44; 0.45; 0.50; 0.54; 0.58.", "V's moment is 1.46 μB at any instant, as a root mean square along one axis, and 0.02 μB of that lasts rather than being screened. Its d states peak at about −4.5, +2.1 and +4.6 eV from the middle of the gap. Peaks that lie over 1 eV away are rough, and may merge. A broad band may give none, though it holds many states. The gap is found from a self-energy that is continued from imaginary frequencies, so gaps that differ by under about 0.4 eV may differ only by noise."]}, "run_times": {"this_calculation": ["Quantum ESPRESSO, DFPT@PBEsol linear-response Hubbard U with its ground state (72 atoms, 1 perturbed atom, coarse k- and q-meshes): 60 min on 16 vCPUs (Intel Xeon)."]}}